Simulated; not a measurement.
{"formula": "HfRh4", "space_group": "I4/m", "property": "band gap", "method": {"name": "HSE06, without phonons or spin–orbit coupling", "program": "dft", "known_error": "In our tests HSE06 closed several narrow gaps, of up to 0.3 eV, and an optical one of 0.75 eV. A zero can also be false where the real crystal has a lower symmetry."}, "values": {"band_gap_eV": 0.0}, "structure": {"cell": {"a": 6.144, "c": 3.943}, "sites": [["Hf", "2a", 0, 0, 0], ["Rh", "8h", 0.1928, 0.3997, 0]], "relaxed_in": "r²SCAN", "starting_structure": "a calculated one from the Alexandria database"}, "ground_state": {"method": "r²SCAN", "program": "dft", "energy_above_hull_meV_per_atom": 97, "band_gap_eV": 0.0, "band_gap_with_spin_orbit_eV": 0.0, "magnetic_order": "none"}, "run_times": {"this_property": ["HSE06 single point with band energies (5 atoms, 7×7×7 k-mesh, bands at 10 k-points): 19 s on 16 vCPUs (Intel Xeon)."]}}